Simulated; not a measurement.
{"material": "amorphous Al₅₁P₂₉Li₂₀ oxide", "family": "silicate glasses and oxynitrides", "design": {"base": "Al", "second": "P", "second_percent": 29, "third": "Li", "third_percent": 20, "fourth": null, "fourth_percent": 0, "nitrogen": 0}, "nominal_atomic_percent": {"Al": 19.69, "Li": 7.72, "O": 61.39, "P": 11.2}, "method": "One cell of this glass, which learned potentials quenched from the melt and DFT then relaxed. One cell's values scatter about the glass's. Springs kept the hot anions from pairing. So fast a quench leaves more disorder than a real glass has, and the composition may really crystallise or unmix. VASP then calculated the cells in r²SCAN+rVV10 at one k-point, without spin. A cell counts as relaxed if no force is over 0.15 eV/Å. A learned potential proposes how the ions follow a strain or a field, and directions in which it slides are pinned. That can leave one cell's modulus a fifth too high. The moduli are Voigt's averages, an upper bound. Neighbours are counted within 1.32 times the cation's usual distance to its three nearest anions, and their means are over the cations. The mean bond length averages each kind of bond's median. The formation energy is from the elements' crystals and molecules, whose runs had their own cutoff and k-meshes, with no correction. The electrons' responses are plain r²SCAN's. The spectrum is of independent electrons on a finer mesh, with the empty bands raised by HSE06's shift. Tauc's line is fitted where α is 30,000 to 200,000 per cm, and no gap is given where it ends well below the cells' lowest transitions. The index is at 633 nm, from ε∞ in a finite field, with that spectrum's dispersion.", "check_against_measurements": {"summary": "Against measurements on dense films and bulk glasses of oxides and oxynitrides, this method's mean error, and its root-mean-square error in a change, were: density 1% low and 5% (45 cases); Young's modulus 18% low and 21% (29 cases); index 1% high and 3% (34 cases); dielectric constant κ 3% low and 37% (76 cases); Tauc gap 13% low and 23% (31 cases, and 1 with no value). Over amorphous materials of all sorts, they were 1% high and 2% for 50 bond lengths, and 1% high and 13% for 53 coordination numbers. No formation energy or thermal conductivity was compared.", "properties": {"density": {"bar": "met", "least_change_taken_as_resolved": "12%"}, "Young's modulus": {"bar": "missed, with an error in a change of 21% (23% among films), against a bar of 11% and 64% for predicting no change", "least_change_taken_as_resolved": "26%"}, "refractive index": {"bar": "missed, with an error in a change of 4.1% among films, against a bar of 3.5% and 19% for predicting no change", "least_change_taken_as_resolved": "7%"}, "dielectric constant κ": {"bar": "missed, with an error in a change of 37% (45% among films), against a bar of 15% and 90% for predicting no change", "least_change_taken_as_resolved": "45%"}, "Tauc gap": {"bar": "missed, with an error in a change of 23%, against a bar of 9% and 39% for predicting no change", "least_change_taken_as_resolved": "26%"}, "mean bond length": {"bar": "missed, with an error in a change of 2.7% among films, against a bar of 2% and 22% for predicting no change", "least_change_taken_as_resolved": "4%"}, "mean coordination number": {"bar": "missed, with an error in a change of 13% (15% among films), against a bar of 10% and 69% for predicting no change", "least_change_taken_as_resolved": "17%"}}}, "atoms_in_the_cell": {"Al": 19, "Li": 8, "O": 60, "P": 11}, "density_g_per_cm3": 2.674, "youngs_modulus_gpa": 86.828, "mean_coordination": 4.237, "mean_bond_length_angstrom": 1.762, "formation_energy_ev_per_atom": -2.852, "bulk_modulus_gpa": 54.83, "shear_modulus_gpa": 35.123, "failures": [], "structure_from_the_learned_potential": {"cubic_cell_side_angstrom": 10.464, "positions_angstrom": {"Al": [[9.767, 9.067, 7.02], [8.203, 9.568, 9.058], [9.121, 4.916, 9.02], [0.957, 9.909, 9.411], [4.402, 7.131, 4.102], [1.399, 6.945, 7.95], [0.318, 4.54, 6.969], [2.717, 4.613, 0.46], [5.244, 0.953, 9.259], [6.983, 7.318, 7.105], [6.694, 3.694, 0.015], [2.232, 7.222, 0.042], [5.409, 0.582, 6.123], [4.909, 10.251, 3.166], [7.625, 3.171, 6.642], [1.517, 6.252, 2.934], [4.724, 2.654, 4.712], [9.477, 2.472, 0.623], [6.899, 0.738, 0.729]], "Li": [[4.951, 6.461, 0.035], [8.569, 2.956, 3.724], [2.763, 4.588, 8.193], [8.383, 10.411, 2.686], [3.372, 5.213, 5.958], [1.163, 6.898, 5.466], [6.501, 8.422, 2.377], [2.961, 0.393, 7.13]], "O": [[6.646, 5.637, 7.469], [1.947, 3.448, 1.59], [0.171, 7.401, 3.176], [2.941, 5.871, 9.631], [8.484, 8.606, 0.026], [4.739, 1.079, 7.659], [8.487, 1.629, 6.559], [3.37, 8.355, 0.782], [8.206, 8.441, 7.685], [3.477, 0.023, 2.172], [4.876, 3.366, 3.142], [8.502, 3.73, 10.284], [1.66, 10.173, 0.556], [1.892, 1.099, 5.823], [0.57, 3.31, 5.623], [9.856, 10.068, 8.592], [1.806, 5.607, 6.798], [5.642, 4.893, 9.652], [8.628, 5.945, 3.527], [2.723, 6.714, 4.025], [3.101, 3.247, 5.238], [8.106, 6.281, 9.568], [1.248, 3.232, 7.97], [0.87, 4.707, 3.455], [1.202, 8.13, 9.431], [5.417, 5.792, 3.435], [0.606, 8.045, 6.817], [4.427, 4.484, 7.427], [2.801, 3.075, 9.79], [3.094, 7.853, 7.748], [9.074, 6.651, 1.331], [6.081, 2.517, 5.785], [4.052, 0.037, 10.196], [5.051, 8.574, 3.517], [6.597, 4.348, 1.688], [7.906, 4.3, 5.135], [9.026, 4.05, 7.501], [1.69, 6.074, 1.242], [1.867, 0.882, 8.694], [4.212, 5.027, 1.392], [8.352, 8.447, 2.964], [0.406, 2.232, 10.105], [1.432, 2.226, 3.642], [9.908, 5.768, 5.689], [5.926, 2.101, 0.073], [0.17, 5.663, 8.624], [8.559, 1.082, 0.989], [7.655, 6.876, 5.53], [9.408, 9.987, 5.603], [4.604, 7.025, 5.874], [6.616, 3.319, 8.189], [6.324, 10.397, 2.116], [6.794, 0.013, 9.521], [5.591, 8.121, 7.82], [9.999, 3.038, 2.234], [6.958, 10.266, 5.8], [8.307, 1.16, 4.089], [4.673, 0.906, 4.493], [6.585, 7.213, 0.872], [4.242, 9.506, 6.24]], "P": [[7.966, 7.199, 0.297], [9.179, 7.232, 2.803], [8.526, 5.699, 5.104], [0.963, 3.39, 2.713], [1.595, 2.352, 9.136], [1.744, 2.44, 5.236], [4.318, 8.147, 6.929], [3.154, 9.906, 0.819], [5.28, 4.646, 2.431], [8.281, 0.558, 5.478], [5.731, 4.6, 8.123]]}}, "structure_relaxed_by_dft": {"cubic_cell_side_angstrom": 10.509, "positions_angstrom": {"Al": [[9.793, 9.098, 7.074], [8.242, 9.604, 9.128], [9.161, 4.935, 9.055], [0.978, 9.945, 9.448], [4.412, 7.164, 4.098], [1.4, 6.981, 7.975], [0.32, 4.561, 7.002], [2.735, 4.626, 0.463], [5.273, 0.938, 9.303], [7.022, 7.345, 7.158], [6.724, 3.704, 0.015], [2.263, 7.249, 0.037], [5.435, 0.582, 6.148], [4.924, 10.296, 3.178], [7.661, 3.185, 6.67], [1.513, 6.284, 2.929], [4.752, 2.66, 4.739], [9.513, 2.496, 0.621], [6.926, 0.751, 0.742]], "Li": [[4.97, 6.467, 0.018], [8.589, 2.971, 3.723], [2.786, 4.601, 8.237], [8.41, 10.449, 2.714], [3.395, 5.246, 5.984], [1.168, 6.934, 5.48], [6.513, 8.458, 2.374], [2.971, 0.4, 7.161]], "O": [[6.666, 5.675, 7.534], [1.946, 3.472, 1.592], [0.154, 7.411, 3.177], [2.985, 5.895, 9.684], [8.516, 8.621, 0.034], [4.776, 1.066, 7.697], [8.517, 1.638, 6.598], [3.385, 8.402, 0.775], [8.227, 8.487, 7.743], [3.498, 0.015, 2.169], [4.924, 3.404, 3.189], [8.532, 3.753, 10.324], [1.683, 10.218, 0.544], [1.906, 1.13, 5.84], [0.602, 3.351, 5.647], [9.904, 10.085, 8.656], [1.811, 5.633, 6.835], [5.665, 4.887, 9.691], [8.654, 5.977, 3.568], [2.732, 6.742, 4.013], [3.125, 3.259, 5.246], [8.155, 6.3, 9.623], [1.242, 3.244, 8.004], [0.87, 4.736, 3.448], [1.249, 8.165, 9.458], [5.43, 5.837, 3.41], [0.582, 8.07, 6.851], [4.461, 4.506, 7.456], [2.79, 3.095, 9.828], [3.103, 7.885, 7.737], [9.083, 6.667, 1.356], [6.111, 2.523, 5.814], [4.074, 0.041, 10.243], [5.056, 8.615, 3.52], [6.617, 4.359, 1.69], [7.945, 4.317, 5.17], [9.067, 4.074, 7.533], [1.712, 6.1, 1.238], [1.853, 0.9, 8.74], [4.231, 5.008, 1.396], [8.377, 8.469, 2.985], [0.397, 2.268, 10.147], [1.434, 2.266, 3.659], [9.959, 5.77, 5.707], [5.958, 2.105, 0.058], [0.168, 5.688, 8.658], [8.584, 1.109, 0.998], [7.71, 6.885, 5.598], [9.436, 10.035, 5.668], [4.606, 7.064, 5.868], [6.652, 3.344, 8.209], [6.344, 10.455, 2.131], [6.825, 0.001, 9.585], [5.601, 8.138, 7.825], [10.05, 3.057, 2.232], [6.99, 10.328, 5.819], [8.368, 1.163, 4.13], [4.702, 0.91, 4.51], [6.608, 7.232, 0.86], [4.275, 9.546, 6.261]], "P": [[7.995, 7.215, 0.303], [9.202, 7.253, 2.824], [8.57, 5.715, 5.142], [0.963, 3.417, 2.714], [1.581, 2.372, 9.176], [1.761, 2.47, 5.252], [4.333, 8.179, 6.932], [3.176, 9.95, 0.814], [5.305, 4.665, 2.437], [8.32, 0.565, 5.519], [5.76, 4.617, 8.16]]}}, "run_times": ["melt and quench on the learned potential PET-MAD-S 1.6 (with VASP's single points, to correct its pressure), 6 runs (98 to 99 atoms): 5,327 to 9,045 s each on 4 vCPUs (AMD EPYC).", "r²SCAN+rVV10 relaxation in VASP, 6 runs (98 to 99 atoms): 222 to 443 s each on 16 vCPUs (AMD EPYC, Intel Xeon).", "r²SCAN response to a field in VASP, 4 runs (98 to 99 atoms): 805 to 1,517 s each on 16 vCPUs (AMD EPYC, Intel Xeon).", "r²SCAN+rVV10 force constants in VASP, 4 runs (98 to 99 atoms): 491 to 682 s each on 16 vCPUs (AMD EPYC, Intel Xeon).", "r²SCAN+rVV10 elastic constants in VASP, 6 runs (98 to 99 atoms): 742 to 1,218 s each on 16 vCPUs (AMD EPYC, Intel Xeon).", "HSE06 levels in VASP, 4 runs (98 to 99 atoms): 117 to 228 s each on 16 vCPUs (AMD EPYC).", "r²SCAN optical spectrum in VASP, 4 runs (98 to 99 atoms): 509 to 971 s each on 16 vCPUs (AMD EPYC)."]}